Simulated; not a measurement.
{"formula": "Fe5C2", "space_group": "C2/c", "property": "plasma frequency and Fermi velocity", "method": {"name": "r²SCAN", "program": "The DFT code and BoltzTraP2 26.3.1", "known_error": "In our tests on 28 metals, its plasma frequencies missed the measured ones by 13% in the median and were mostly too high, most of all in the magnets Fe and FeSn, at 1.7 and 2.6 times the measured."}, "notes": ["BoltzTraP2 interpolated the bands from 1146 irreducible k-points. The sums over the Fermi surface are at 300 K, without spin–orbit coupling. The plasma frequency is Drude's, unscreened. All electrons are taken to have one mean free path λ, which isn't calculated. Correlations that make electrons heavier are left out.", "These are the figures of the magnetic order that is given, and can change much with that order.", "The remaining notes are on the crystal's structure and ground state.", "r²SCAN puts the magnetic metals Cr, Fe and Co too low in energy beside many of their compounds, so one that has been made can seem unstable, most of all where that element is among its competing phases.", "r²SCAN can give a metal moments that are too large, or that the real one lacks, and can choose the wrong order."], "values": {"plasma_frequency_eV": 2.93, "rms_fermi_velocity_1e5_m_per_s": 2.64, "resistivity_times_mean_free_path_1e-16_ohm_m2": 17.1, "lowest_plasma_frequency_eV": 2.75, "highest_plasma_frequency_eV": 3.11, "resistivity_times_mean_free_path_along_best_axis_1e-16_ohm_m2": 15.5, "resistivity_times_mean_free_path_along_worst_axis_1e-16_ohm_m2": 19.4, "spin_polarisation_of_current_percent": 36}, "structure": {"cell": {"a": 11.334, "b": 4.614, "c": 5.08, "beta": 98.42}, "sites": [["Fe", "4e", 0, 0.0777, 0.25], ["Fe", "8f", 0.095, 0.42, 0.9152], ["Fe", "8f", 0.2174, 0.0909, 0.3131], ["C", "8f", 0.1126, 0.1911, 0.585]], "relaxed_in": "r²SCAN", "starting_structure": "a calculated one from the Materials Project"}, "ground_state": {"method": "r²SCAN", "program": "dft", "energy_above_hull_meV_per_atom": 173, "magnetic_order": "ferromagnetic"}, "notes_on_the_results": {"notes": ["The plasma frequency is 3.11 eV at 8° from c, 2.93 at 8° from the normal to the bc plane and 2.75 along b, with a root mean square of 2.93.", "The resistivity times λ is 15.5 × 10⁻¹⁶ Ω m² at 17° from a, 16.7 at 17° from the normal to the ab plane and 19.4 along b, with a harmonic mean of 17.1.", "The mean plasma frequency is 2.41 eV for the majority spin and 1.66 eV for the minority spin, which add in squares. In these sums the two spins have 0.14 and 0.30 states per eV and atom, with root-mean-square velocities of 3.88 and 1.81 × 10⁵ m/s. With one relaxation time, the current's spin polarisation is 36%, in favour of the majority spin."]}, "run_times": {"this_property": ["r²SCAN single point with band energies, 9 runs (14 atoms, 720 k-points, spin-polarised): from 87 s (bands at 287 k-points) to 3.2 min (bands at 320 k-points) on 16 vCPUs, summing to 20 min.", "BoltzTraP2, band interpolation and Boltzmann transport, 3 runs (14 atoms, 17 bands): from 7 s (152 irreducible k-points) to 14 s (1,146 irreducible k-points) on 4 vCPUs (AMD EPYC), summing to 30 s.", "Together these used 5.4 vCPU-hours."]}}